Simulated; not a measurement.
{"property": "XPS core-level shifts at a defect", "host": "4H-SiC", "formula": "SiC", "space_group": "P6_3mc", "defect": "As on a site of Si next to F on a site of C", "symbol": "As_Si–F_C(+2)", "charge": 2, "series": ["Core-level shifts of F in 4H-SiC", "Core-level shifts of As in 4H-SiC", "Core-level shifts of the host's atoms around a guest on a site of Si next to F on a site of C in 4H-SiC"], "method": "Every value is calculated by DFT, and not measured, in the plane-wave PAW program VASP 6.6.1. The cell has 160 sites, on a lattice from r²SCAN in our DFT code, with one mean-value k-point, a cutoff of 410 eV and the PAW files As_GW, C, F and Si_GW. The start is the lowest state of this charge in an earlier search of many sites, shapes and spins, in r²SCAN and HSE06. Its relaxation is in the meta-GGA r²SCAN, as a closed shell. That state's bonds, charges and core levels are used to choose at most three atoms, within 5.5 Å of the defect. On that structure, r²SCAN, the screened hybrid HSE06 and the GGA PBEsol give each one's binding energy as the difference of two total energies (ΔSCF), without and with a whole core hole. Its electron leaves the cell, the valence electrons relax, and the atoms and the other core electrons are held. The hole has no spin, and there is no spin–orbit coupling. Such an energy holds a constant of the PAW file, so only its shift is given, from a reference in the same supercell. Our own code aligns each cell with the perfect one by its far atoms' core levels, and takes out the potential of a charged defect's images, as Kumagai and Oba's point charges (Phys. Rev. B 89, 195205) in the crystal's calculated static permittivity. Bader charges are from critic2, with the smooth valence density summed in the whole density's basins, so they can differ from all-electron ones. The warm-ups start from neutral atoms' density, which in a charged cell draws a harmless warning from VASP's mixer (BRMIX).", "definitions": "A positive shift is to a higher binding energy. It's that between two peaks of one sample, with one Fermi level, in the limit of few defects. A defect that moves the Fermi level also moves all the peaks together, which isn't counted. A charged defect's own potential is counted, with no screening by free carriers or by a nearby defect of the other sign. The initial-state part is from the Kohn–Sham core level in the ground state, and the screening part is the rest, which is negative where the electrons screen the hole better than at the reference. The final state is the one that an SCF with a closed shell reached, and there are no satellites, widths or intensities. Few atoms lie beside a dilute defect, so a shift doesn't show that its peak could be seen. A small v is a vacancy.", "lab_check": "This method missed its lab check, whose mark was a mean miss of 25%. On 36 shifts of a host's atom with one or two known bonds changed, r²SCAN's mean miss was 0.63 eV, or 56% of the measured shifts' mean size (59% in HSE06 and 52% in PBEsol). Of the 34 that were measured at 0.3 eV or more, it gave 33 the right sign and 1 almost no shift, but it gave the smaller shift of Si–H in silicon the wrong sign. All are lines of O, C, Si, Ge or As, so no metal's line was checked, and none was measured at a lone defect in a bulk crystal. They are of the same bond at a surface, at an interface or in a film, where its strain, screening and charge differ. Our shift was too large in 13 of the 14 where our defect was charged (mostly O–H), and too small in 15 of the 22 where it was neutral. On 6 shifts between two forms of a guest, mostly in heavily doped or implanted samples, r²SCAN's mean miss was 2.55 eV (89%), with every sign right. Most of that miss is from two shifts in SiO₂ between forms of opposite charge, which it made about 2.5 times too large.", "known_error": "In our tests in r²SCAN, a cell about twice as large moved 35 shifts at 16 charged defects by a mean 0.02 eV (1.5% of their mean size) and at most 0.08, and 12 shifts at 6 neutral ones by a mean 0.04 eV (6%) and at most 0.15, at a deep defect in silicon. A cutoff of 600 eV with harder PAW files for the light elements moved 20 shifts by a mean 0.01 eV (0.7%). Like atoms' core levels in the perfect cells differ by up to 0.04 eV, and mostly by under 0.01, so a shift of under 0.1 eV means little. Searching 61 defects again, with three times the random moves, found a lower state at 7 of their 183 stable charges (4%).", "notes": ["This PAW file for As freezes the shallow 3d shell that holds the hole, which can put its shifts off, above all beside O or F. "], "lines": [{"line": "F 1s", "atom": "F1", "which": "the defect's own F", "neighbours_in_r²SCAN": "2 Si at 1.83 to 1.84 Å", "Bader_charge_in_r²SCAN_e": -0.98, "against": "the line of F_C(+1) in the same crystal", "shift_eV": {"r²SCAN": 0.35, "HSE06": 0.37, "PBEsol": 0.33}, "agreement_between_methods": "The three methods agree on the sign. They span 0.04 eV, or 11% of their mean size.", "parts_in_r²SCAN_eV": {"initial_state": 0.47, "screening": -0.12}, "alignment_and_images_included_in_r²SCAN_eV": 0.31, "reference_sites_in_r²SCAN": [{"neighbours": "2 Si at 1.79 to 1.80 Å", "Bader_charge_e": -0.99}]}, {"line": "As 3d", "atom": "As2", "which": "the defect's own As", "neighbours_in_r²SCAN": "3 C at 1.95 to 1.98 Å", "Bader_charge_in_r²SCAN_e": 0.77, "against": "the line of As_Si(+1) in the same crystal", "shift_eV": {"r²SCAN": -1.16, "HSE06": -1.16, "PBEsol": -0.99}, "agreement_between_methods": "The three methods agree on the sign. They span 0.17 eV, or 15% of their mean size.", "parts_in_r²SCAN_eV": {"initial_state": -1.14, "screening": -0.02}, "alignment_and_images_included_in_r²SCAN_eV": 0.3, "reference_sites_in_r²SCAN": [{"neighbours": "4 C at 1.92 Å", "Bader_charge_e": 1.34}]}, {"line": "C 1s", "atom": "C7", "which": "the C whose bonds the defect changes most, or one of several such, which is on or near a site of its own, 2.0 Å from the nearest part of the defect", "neighbours_in_r²SCAN": "3 Si at 1.88 to 1.89 Å and 1 As at 1.98 Å", "Bader_charge_in_r²SCAN_e": -2.28, "against": "the line of C on the same kind of site in the perfect crystal", "shift_eV": {"r²SCAN": 1.0, "HSE06": 1.01, "PBEsol": 1.0}, "shift_from_the_mean_line_of_all_its_sites_eV": {"r²SCAN": 0.98, "HSE06": 0.99, "PBEsol": 0.97}, "agreement_between_methods": "The three methods agree on the sign. They span 0.01 eV, or 1% of their mean size.", "parts_in_r²SCAN_eV": {"initial_state": 1.22, "screening": -0.22}, "alignment_and_images_included_in_r²SCAN_eV": 0.63, "reference_sites_in_r²SCAN": [{"is_this_atom's": true, "share": 0.5, "neighbours": "4 Si at 1.88 to 1.90 Å", "Bader_charge_e": -2.73, "shift_from_the_mean_eV": -0.03}, {"share": 0.5, "neighbours": "4 Si at 1.89 Å", "Bader_charge_e": -2.73, "shift_from_the_mean_eV": 0.03}]}], "structure_in_r²SCAN": {"shape": "One F lies 0.74 Å from a 4-fold site of C, with 2 Si at 1.83 to 1.84 Å. One As lies on a 4-fold site of Si, with 3 C at 1.95 to 1.98 Å. Those two atoms are 2.58 Å apart. The site of C that holds F is of kind 2 of 2, which has 4 Si at 1.89 Å in the perfect crystal. The site of Si that holds As is of kind 2 of 2, which has 4 C at 1.89 to 1.90 Å in the perfect crystal.", "largest_force_eV_per_Å": 0.03, "triplet_above_the_closed_shell_at_this_structure_and_k_point_eV": 2.36, "nearest_and_most_shifted_atoms": {"columns": "atom, x, y and z (Å from the defect's middle), Bader charge (e), and initial-state shift (eV; As 3d, C 1s, F 1s and Si 2p) from its own site in the perfect crystal, or for one of the defect's own atoms from its reference", "rows": ["F1 0.012 1.262 -0.263 -0.98 +0.47", "As2 -0.012 -1.262 0.264 +0.77 -1.14", "Si3 1.691 1.579 0.377 +2.78 +1.78", "Si4 -1.690 1.567 0.377 +2.77 +1.80", "C5 -1.596 -2.225 -0.338 -2.29 +1.12", "C6 1.581 -2.211 -0.341 -2.29 +1.13", "C7 -0.004 -1.283 2.248 -2.28 +1.22", "Si8 -0.004 0.518 -2.619 +2.63 +1.72", "C9 1.569 3.266 -0.327 -2.73 +0.72", "C10 -1.564 3.251 -0.327 -2.73 +0.73", "C11 -0.003 2.326 -2.846 -2.72 +1.06", "C12 1.535 1.424 2.198 -2.73 +0.96", "C13 -1.539 1.420 2.199 -2.73 +0.96", "Si14 -0.002 4.126 0.315 +2.73 +0.70", "Si15 -1.551 -2.174 -2.225 +2.75 +0.72", "Si16 1.541 -2.170 -2.227 +2.75 +0.72", "C17 1.552 -0.376 -2.843 -2.73 +1.12", "C18 -1.560 -0.379 -2.841 -2.73 +1.13"]}, "references": {"As_Si(+1)": "One As lies on a 4-fold site of Si, with 4 C at 1.92 Å. The site of Si that holds As is of kind 1 of 2, which has 4 C at 1.88 to 1.89 Å in the perfect crystal.", "F_C(+1)": "One F lies 0.86 Å from a 4-fold site of C, with 2 Si at 1.79 to 1.80 Å. The site of C that holds F is of kind 2 of 2, which has 4 Si at 1.89 Å in the perfect crystal."}, "primitive_cell_Å": ["3.0779 0.0000 0.0000", "-1.5390 2.6655 0.0000", "0.0000 0.0000 10.0772"], "supercell_matrix": [[0, 4, 0], [2, -1, -1], [-5, -2, 0]], "nearest_image_Å": 12.3}, "run_times": ["r²SCAN relaxation in VASP, with core levels and a triplet's single point, 3 runs (160 atoms): 402 to 716 s each on 16 vCPUs (AMD EPYC).", "r²SCAN relaxation of the perfect cell in VASP, with core levels and Bader charges (160 atoms): 369 s on 16 vCPUs (AMD EPYC).", "r²SCAN single point in VASP, and its Bader charges in critic2, 4 runs (160 atoms): 179 to 317 s each on 16 vCPUs (AMD EPYC).", "r²SCAN single points without a core hole and with each, in VASP, from a semilocal warm-up, 4 runs (160 atoms): 410 to 1,392 s each on 16 vCPUs (AMD EPYC).", "HSE06 single point without a core hole, in VASP, from a semilocal warm-up, 4 runs (160 atoms): 331 to 651 s each on 16 vCPUs (AMD EPYC, Intel Xeon).", "HSE06 single point with a core hole, in VASP, from a semilocal warm-up, 7 runs (160 atoms): 449 to 755 s each on 16 vCPUs (AMD EPYC, Intel Xeon).", "PBEsol single points without a core hole and with each, in VASP, from a semilocal warm-up, 4 runs (160 atoms): 192 to 450 s each on 16 vCPUs (AMD EPYC, Intel Xeon).", "PBEsol single point without a core hole, in VASP, from a semilocal warm-up (160 atoms): 72 s on 16 vCPUs (AMD EPYC)."]}